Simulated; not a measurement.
{"formula": "Co7Ni3", "space_group": "Amm2", "property": "magnetic ground state among collinear orders", "method": {"name": "r²SCAN", "program": "dft", "known_error": "On metals of V to Ni other than oxides and halides in our tests, it told rightly whether a magnet has a net moment or is an antiferromagnet in 82 of 96, made strong magnets' net moments 14% too large on average, and gave moments to 13 of 22 that have no magnetic order. Its competing phases and elements may have used one too. Put on one zero, their energies agreed within 0.13 meV per atom in nine of ten, but about one magnetic run in fifty ended in another state."}, "notes": ["The moments are spins alone, and a site's is that within a sphere whose radius is about 0.4 of its atom's shortest bond.", "A label such as Co1 counts that element's sites, in the structure's order.", "Moments that are too large can reverse the polarisation's sign, as they do in iron.", "r²SCAN puts the magnetic metals Cr, Fe and Co too low in energy beside many of their compounds, so one that has been made can seem unstable, most of all where that element is among its competing phases.", "In our tests r²SCAN made most magnetic metals' net moments too large, a few by over half. A weak moment can be several times too large, and even a large one may not be real."], "caution": "Some of these results are doubtful; see the notes after them.", "structure": {"cell": {"a": 3.536, "b": 3.542, "c": 17.067}, "sites": [["Co", "2a", 0, 0, 0], ["Co", "2a", 0, 0, 0.2009], ["Co", "2a", 0, 0, 0.4008], ["Co", "2a", 0, 0, 0.6006], ["Co", "2b", 0.5, 0, 0.0999], ["Co", "2b", 0.5, 0, 0.3013], ["Co", "2b", 0.5, 0, 0.7013], ["Ni", "2a", 0, 0, 0.8019], ["Ni", "2b", 0.5, 0, 0.4995], ["Ni", "2b", 0.5, 0, 0.9006]], "relaxed_in": "r²SCAN", "starting_structure": "a calculated one from the Alexandria database"}, "values": {"magnetic_order": "ferromagnetic", "kind_of_order_is_decided_in_this_method": true, "net_moment_μB_per_formula_unit": 15.05, "magnetisation_T": 1.64, "site_moments_μB": {"Co1": 2.0, "Co2": 1.98, "Co3": 2.02, "Co4": 1.96, "Co5": 1.96, "Co6": 2.0, "Co7": 1.94, "Ni1": 0.74, "Ni2": 0.74, "Ni3": 0.76}, "spin_polarisation_at_fermi_level_percent": -65, "list_of_orders": [{"order": "parallel spins", "energy_meV_per_magnetic_atom": 0}, {"order": "spins opposed in none of the Ni1–Ni3 pairs at 2.44 Å, all of the Co3–Ni2 pairs at 2.44 Å, none of the Co6–Co7 pairs at 2.45 Å, none of the Co1–Co5 pairs at 2.45 Å, none of the Co2–Co4 pairs at 2.46 Å and none of the Co2–Co6 pairs at 2.46 Å", "energy_meV_per_magnetic_atom": 72}, {"order": "spins opposed in all of the Ni1–Ni3 pairs at 2.44 Å, none of the Co3–Ni2 pairs at 2.44 Å, none of the Co6–Co7 pairs at 2.45 Å, none of the Co1–Co5 pairs at 2.45 Å, none of the Co2–Co4 pairs at 2.46 Å and none of the Co2–Co6 pairs at 2.46 Å", "energy_meV_per_magnetic_atom": 73}]}, "ground_state": {"method": "r²SCAN", "program": "dft", "energy_above_hull_meV_per_atom": 22}, "notes_on_the_results": {"notes": ["By their coarse meshes of k-points, the list's energies can be several meV off.", "The polarisation is averaged over about 0.1 eV, and is negative since it favours the minority spin.", "This is the lowest state found from 51 collinear starts. The list's distances and energies, per Co or Ni atom, are from rougher runs with fewer k-points, on the structure relaxed from parallel spins. With the two compared states relaxed and with the full k-points, the best other state lies 60 meV per Co or Ni atom higher. The list leaves out further states, from +77 up."]}}